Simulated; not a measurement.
{"formula": "Ca2WO5", "space_group": "C2", "property": "large polarons", "method": {"name": "r²SCAN, by Fröhlich's model and Feynman's solution of it, from the band masses, the Born charges and the vibrations at Γ", "program": "dft", "known_error": "In our tests on six simple semiconductors and halides, the electrons' coupling lay within 20% of the value that follows from measurements in five (listed by Devreese, arXiv:cond-mat/0004497) and was half of it in CuCl (whose measured phonon we took from memory), and holes, edges of d or f bands and compounds of Pb, Bi or Po weren't tested."}, "notes": ["Spin–orbit coupling is left out. Where the edge is made of the p, d or f levels of W, it can change a mass severalfold, and the other values change with the mass.", "Masses are in electron masses, at the polar phonons' energy from each band edge, and α is the Fröhlich coupling. The model leaves out short-range forces, which can trap a carrier whatever its α.", "Here k is in the reciprocal vectors of the cell that is given.", "The remaining notes are on the crystal's structure and ground state.", "In a wide-gap oxide of Ti, V, Nb, Ta, Mo or W, the gap in r²SCAN is typically 0 to 15% below the measured edge of absorption, by our tests."], "caution": "Some of these results are doubtful; see the notes after them.", "values": {"electron_frohlich_coupling": 4.82, "electron_polaron_binding_meV": 390, "electron_polaron_mass_m_e": null, "hole_frohlich_coupling": 4.59, "hole_polaron_binding_meV": 365, "hole_polaron_mass_m_e": null, "mean_longitudinal_polar_phonon_meV": 75}, "structure": {"cell": {"a": 10.569, "b": 4.235, "c": 6.499, "beta": 124.26}, "sites": [["Ca", "4c", 0.1921, 0, 0.7394], ["W", "2a", 0, 0.0601, 0], ["O", "2a", 0, 0.4825, 0], ["O", "4c", 0.0452, 0.9807, 0.3191], ["O", "4c", 0.2108, -0.0009, 0.1251]], "relaxed_in": "r²SCAN", "starting_structure": "a calculated one from the Alexandria database"}, "ground_state": {"method": "r²SCAN", "program": "dft", "energy_above_hull_meV_per_atom": 71, "magnetic_order": "none"}, "notes_on_the_results": {"notes": ["ε∞ is 3.42 and ε₀ is 9.32, and 1/ε∞ − 1/ε₀, as a mean over directions, is 0.182. The longitudinal polar modes that screen most lie between 45 and 105 meV.", "Electrons, at the zone-boundary point k = (0, 0, 0.5): the conductivity mass is 3.1, and α uses ⟨√m⟩² = 3.7. Summed over the polar modes, α is 4.82, and with a mean phonon of 75 meV the length √(ħ/2mω) is 3.7 Å. The polaron is bound by 390 meV, and its mass is 18. With the band's anisotropy, the coupling is taken to add to the polaron's mass as α = 5.70 would in a round band. By direction and band, the masses run from about 1.6 to 12 or more, so one mass stands for them only roughly. The polaron's mass counts as no value, since at so strong a coupling it rises steeply with any error in α, and the carrier may trap itself.", "Holes, at the zone-boundary point k = (1, 0, −0.5): the conductivity mass is 2.6, and α uses ⟨√m⟩² = 3.4. Summed over the polar modes, α is 4.59, and with a mean phonon of 74 meV the length √(ħ/2mω) is 3.9 Å. The polaron is bound by 365 meV, and its mass is 23. With the band's anisotropy, the coupling is taken to add to the polaron's mass as α = 6.36 would in a round band. By direction and band, the masses run from about 1.1 to 17 or more, so one mass stands for them only roughly. The polaron's mass counts as no value, since at so strong a coupling it rises steeply with any error in α, and the carrier may trap itself.", "The remaining notes are on the crystal's structure and ground state.", "Another structure of this formula, one from the Materials Project in space group P2_1/c, lies 29 meV per atom below the crystal."]}, "run_times": {"this_property": ["r²SCAN DFPT Γ-point phonons, permittivity and Born charges with their ground state (8 atoms, 72 k-points, 96-point k-mesh for the field's response in a reduced basis): 3.4 min on 16 vCPUs (AMD EPYC).", "r²SCAN single point with band energies, 5 runs (8 atoms, 72 k-points): from 8 s (bands at 15 k-points) to 22 s (bands at 105 k-points) on 4 vCPUs (Intel Xeon), summing to 71 s.", "Together these used 60 vCPU-minutes."]}}